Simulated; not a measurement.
{"material": "amorphous Si₀.₉Hf₀.₁O₂ on Ge", "family": "amorphous insulators on silicon, germanium and other cubic channels", "design": {"channel": "Ge", "host": "Si", "guest": "Hf", "share": 0.1, "nitrogen": 0}, "what": "one periodic stack of amorphous Si₀.₉Hf₀.₁O₂ and Ge(001), with two interfaces", "formula": "Hf5Ge88O110Si42", "method": "A stack is periodic, with two abrupt interfaces on Ge(001), and has no native oxide, interlayer, hydrogen or fixed charge. The insulator has just enough extra anions to take the electrons of the faces' cut bonds. The insulator was melted and quenched between the faces by the learned potential PET-MAD, with every mass set to 25 u, under restraints that keep the channel whole, its back bonds free of anions, the anions apart and the film unpolarised. Then r²SCAN relaxed it for up to about eight steps at one k-point, with the channel's inner planes held, and lined up the two sides by the potentials at their atoms. The insulator's edges are medians over 6 cells of the glass alone, which PET-MAD quenched and r²SCAN relaxed. They are from PBE0 with 1/ε∞ of exact exchange, in one snapshot of PET-MAD's zero-point and 300 K vibrations. The channel's edges are HSE06's at r²SCAN's lattice, with the valence edge raised as spin–orbit coupling raises r²SCAN's. The code is our DFT code, but for the channel's lattice and spin–orbit shift and the glass's ε∞, which are VASP's.", "check_against_measurements": {"summary": "This method failed its check, against internal photoemission from one group on 12 channels and photoemission from seven groups on silicon. Between channels, a change in the insulator's conduction edge over the channel's valence edge was 0.68 eV off (root mean square), where 0.5 was allowed and predicting no change gives 0.70. A change of insulator was 0.69 eV off for electrons, against 0.64, and 0.87 for holes, against 0.92. Without silica, both were about twice as far off as predicting no change. Against internal photoemission, the conduction edges of insulators other than silica lay 0.5 eV too low on silicon, on average, and 0.5 eV too high on germanium. Barriers for holes were 0.7 eV too high on average, and Al₂O₃'s and HfO₂'s on silicon 0.9 to 2.3 eV too high. Nine of the alloy channels weren't compared, SiGe among them. The channel's gap, which the barrier for electrons subtracts, is unchecked, as are the density, the permittivity and the bonds.", "properties": {}}, "caveats": ["The potential feels no long-range field, and it sets where the ions near the interface end up, and so the interface's dipole. Melting eight pairs again in r²SCAN moved their mean barriers by up to 0.7 eV, and the standard errors leave that out.", "A stack has a gap if r²SCAN gives it over 0.3 eV at its one k-point. The others are averaged in, and the mean is unsound if they are the majority.", "By our own rule, a cell is partly crystallised if its cations' strongest Bragg peak is over half a perfect crystal's. Glassy ones have 0.15 to 0.4 of it, and some lie between.", "The hybrid's gaps of these glasses can miss those of real films by about 2 eV either way. Silica's is 9.9 eV against a measured 8.9 (Afanas'ev and Stesmans, 2000)."], "this_stack": {"electron_barrier_ev": 4.198, "hole_barrier_ev": 4.316, "r2scan_gap_at_one_k_point_ev": 0.663}, "mean_of_all_stacks": {"electron_barrier_ev": 4.403, "hole_barrier_ev": 4.111, "percent_with_a_gap": 80.0}, "partly_crystallised": false, "strongest_bragg_peak_of_the_cations": 0.214, "mean_atom_of_the_channel_faces": {"bonds_to_insulator_anions": 2.062, "bonds_to_insulator_cations": 0.062, "bonds_along_the_face": 0.0, "share_with_under_four_bonds": 0.0}, "largest_force_left_ev_angstrom": 0.029, "quench_ps": 13.8, "structure_from_learned_potential": {"lattice_angstrom": [[11.361, 0.0, 0.0], [0.0, 11.361, 0.0], [0.0, 0.0, 33.846]], "sites_fractional": [["Ge", 0.0525, 0.0319, 0.4247], ["Ge", 0.2313, 0.2732, 0.4222], ["Ge", 0.0154, 0.517, 0.4224], ["Ge", 0.2803, 0.7875, 0.423], ["Ge", 0.4911, 0.0072, 0.4106], ["Ge", 0.8021, 0.3032, 0.4238], ["Ge", 0.4792, 0.4473, 0.423], ["Ge", 0.7536, 0.7964, 0.4183], ["Ge", 0.1261, 0.3931, 0.3746], ["Ge", 0.3651, 0.149, 0.3762], ["Ge", 0.1411, 0.8902, 0.3775], ["Ge", 0.3841, 0.6221, 0.3858], ["Ge", 0.6411, 0.3806, 0.3791], ["Ge", 0.8892, 0.1321, 0.3857], ["Ge", 0.6221, 0.8848, 0.3718], ["Ge", 0.8836, 0.6488, 0.3826], ["Ge", 0.0015, 0.254, 0.3373], ["Ge", 0.2602, 0.009, 0.334], ["Ge", 0.0093, 0.7591, 0.3375], ["Ge", 0.2596, 0.5108, 0.3366], ["Ge", 0.5105, 0.2555, 0.3363], ["Ge", 0.7599, 0.0123, 0.3374], ["Ge", 0.4983, 0.7445, 0.337], ["Ge", 0.7594, 0.5143, 0.3382], ["Ge", 0.125, 0.125, 0.2937], ["Ge", 0.375, 0.375, 0.2937], ["Ge", 0.125, 0.625, 0.2937], ["Ge", 0.375, 0.875, 0.2937], ["Ge", 0.625, 0.125, 0.2937], ["Ge", 0.875, 0.375, 0.2937], ["Ge", 0.625, 0.625, 0.2937], ["Ge", 0.875, 0.875, 0.2937], ["Ge", 0.0, 0.0, 0.2517], ["Ge", 0.25, 0.25, 0.2517], ["Ge", 0.0, 0.5, 0.2517], ["Ge", 0.25, 0.75, 0.2517], ["Ge", 0.5, 0.0, 0.2517], ["Ge", 0.75, 0.25, 0.2517], ["Ge", 0.5, 0.5, 0.2517], ["Ge", 0.75, 0.75, 0.2517], ["Ge", 0.125, 0.375, 0.2098], ["Ge", 0.375, 0.125, 0.2098], ["Ge", 0.125, 0.875, 0.2098], ["Ge", 0.375, 0.625, 0.2098], ["Ge", 0.625, 0.375, 0.2098], ["Ge", 0.875, 0.125, 0.2098], ["Ge", 0.625, 0.875, 0.2098], ["Ge", 0.875, 0.625, 0.2098], ["Ge", 0.0, 0.25, 0.1678], ["Ge", 0.25, 0.0, 0.1678], ["Ge", 0.0, 0.75, 0.1678], ["Ge", 0.25, 0.5, 0.1678], ["Ge", 0.5, 0.25, 0.1678], ["Ge", 0.75, 0.0, 0.1678], ["Ge", 0.5, 0.75, 0.1678], ["Ge", 0.75, 0.5, 0.1678], ["Ge", 0.125, 0.125, 0.1259], ["Ge", 0.375, 0.375, 0.1259], ["Ge", 0.125, 0.625, 0.1259], ["Ge", 0.375, 0.875, 0.1259], ["Ge", 0.625, 0.125, 0.1259], ["Ge", 0.875, 0.375, 0.1259], ["Ge", 0.625, 0.625, 0.1259], ["Ge", 0.875, 0.875, 0.1259], ["Ge", 0.9947, 0.0056, 0.0875], ["Ge", 0.2456, 0.2553, 0.0804], ["Ge", 0.9943, 0.4972, 0.0812], ["Ge", 0.2498, 0.7531, 0.0866], ["Ge", 0.5035, 0.9971, 0.0805], ["Ge", 0.7551, 0.2454, 0.0845], ["Ge", 0.5012, 0.5039, 0.0834], ["Ge", 0.7437, 0.7501, 0.0838], ["Ge", 0.1103, 0.3729, 0.0339], ["Ge", 0.3786, 0.1292, 0.0403], ["Ge", 0.1215, 0.8823, 0.0507], ["Ge", 0.3645, 0.6293, 0.0437], ["Ge", 0.6486, 0.3877, 0.0458], ["Ge", 0.8733, 0.1135, 0.0418], ["Ge", 0.627, 0.862, 0.0364], ["Ge", 0.86, 0.6231, 0.041], ["Ge", 0.014, 0.2006, 0.9942], ["Ge", 0.2299, 0.007, 0.0057], ["Ge", 0.9951, 0.7597, 0.0121], ["Ge", 0.2048, 0.5495, 0.0028], ["Ge", 0.5143, 0.2722, 0.0083], ["Ge", 0.7881, 0.9582, 0.9978], ["Ge", 0.497, 0.7233, 0.9952], ["Ge", 0.7786, 0.4808, 0.9899], ["O", 0.1565, 0.3216, 0.8466], ["O", 0.3851, 0.324, 0.4272], ["O", 0.0499, 0.6344, 0.7545], ["Hf", 0.7798, 0.3692, 0.8023], ["O", 0.5917, 0.1656, 0.9068], ["O", 0.6805, 0.5929, 0.7044], ["O", 0.4672, 0.6592, 0.551], ["Si", 0.545, 0.4689, 0.9473], ["Si", 0.0404, 0.1517, 0.6106], ["O", 0.4959, 0.2346, 0.5122], ["O", 0.1102, 0.056, 0.7879], ["Si", 0.1691, 0.6524, 0.4938], ["Si", 0.2223, 0.8601, 0.9218], ["O", 0.5847, 0.9873, 0.6454], ["Si", 0.1692, 0.1485, 0.7572], ["O", 0.6505, 0.363, 0.7095], ["O", 0.0221, 0.9533, 0.4697], ["O", 0.4922, 0.0212, 0.9543], ["O", 0.17, 0.7518, 0.6987], ["O", 0.5248, 0.8402, 0.509], ["O", 0.0915, 0.5132, 0.6082], ["O", 0.9644, 0.6249, 0.8267], ["Si", 0.3898, 0.1589, 0.532], ["Si", 0.4722, 0.9105, 0.9253], ["Hf", 0.7376, 0.7464, 0.7219], ["O", 0.6666, 0.1327, 0.7009], ["O", 0.6451, 0.4925, 0.7761], ["Si", 0.3366, 0.0497, 0.6894], ["Si", 0.5278, 0.3736, 0.5127], ["Hf", 0.131, 0.6815, 0.5958], ["O", 0.7139, 0.0162, 0.5805], ["O", 0.6306, 0.8264, 0.8226], ["O", 0.7403, 0.6132, 0.8451], ["O", 0.5778, 0.8314, 0.5868], ["O", 0.0088, 0.8943, 0.8325], ["Si", 0.1623, 0.297, 0.5077], ["O", 0.9233, 0.3968, 0.4355], ["O", 0.0594, 0.2036, 0.733], ["O", 0.1463, 0.8324, 0.7711], ["O", 0.2639, 0.2051, 0.5182], ["O", 0.8376, 0.1698, 0.5433], ["O", 0.2454, 0.9052, 0.9659], ["O", 0.1072, 0.6697, 0.9897], ["O", 0.7253, 0.0102, 0.9529], ["O", 0.498, 0.4677, 0.9027], ["Si", 0.683, 0.182, 0.8691], ["O", 0.6626, 0.9026, 0.714], ["O", 0.3964, 0.0243, 0.516], ["Si", 0.9755, 0.1641, 0.6959], ["O", 0.7716, 0.8597, 0.632], ["Si", 0.2229, 0.5857, 0.9165], ["O", 0.8945, 0.9799, 0.8973], ["O", 0.3335, 0.1518, 0.6555], ["O", 0.001, 0.2667, 0.5859], ["Si", 0.0271, 0.29, 0.8626], ["Si", 0.4132, 0.4803, 0.8637], ["O", 0.393, 0.1617, 0.5798], ["Si", 0.164, 0.7139, 0.7452], ["O", 0.8067, 0.1909, 0.8923], ["O", 0.2529, 0.2358, 0.7837], ["Si", 0.191, 0.4349, 0.5868], ["O", 0.5302, 0.7099, 0.7579], ["O", 0.6749, 0.0566, 0.8447], ["O", 0.0277, 0.1517, 0.8763], ["O", 0.5566, 0.0278, 0.4586], ["Si", 0.5978, 0.0115, 0.6931], ["O", 0.47, 0.5175, 0.7239], ["O", 0.083, 0.566, 0.9185], ["O", 0.4544, 0.7934, 0.9504], ["O", 0.4006, 0.7275, 0.692], ["O", 0.3041, 0.1416, 0.8541], ["O", 0.2068, 0.768, 0.4678], ["Si", 0.9298, 0.6097, 0.7797], ["O", 0.2503, 0.7256, 0.9137], ["O", 0.3833, 0.3571, 0.8402], ["O", 0.6258, 0.1846, 0.9859], ["O", 0.9404, 0.151, 0.9517], ["Si", 0.2898, 0.1886, 0.612], ["O", 0.5718, 0.9014, 0.8926], ["O", 0.0982, 0.8922, 0.9039], ["Si", 0.8993, 0.8954, 0.4847], ["O", 0.8094, 0.9185, 0.4472], ["O", 0.3411, 0.9368, 0.8994], ["Si", 0.6122, 0.4892, 0.7279], ["Si", 0.7704, 0.4099, 0.5059], ["O", 0.284, 0.5479, 0.5797], ["O", 0.0228, 0.7932, 0.6189], ["O", 0.7562, 0.2435, 0.7647], ["Si", 0.7623, 0.6775, 0.4935], ["Si", 0.9751, 0.8786, 0.8787], ["Si", 0.9406, 0.2672, 0.5428], ["O", 0.8713, 0.9484, 0.5281], ["O", 0.0786, 0.5758, 0.4665], ["O", 0.9046, 0.8596, 0.9828], ["O", 0.467, 0.3698, 0.9708], ["Hf", 0.608, 0.653, 0.8095], ["O", 0.8162, 0.7004, 0.7718], ["O", 0.2783, 0.5317, 0.957], ["O", 0.1732, 0.1125, 0.599], ["Si", 0.5658, 0.7595, 0.5462], ["O", 0.8884, 0.7666, 0.6966], ["Si", 0.6137, 0.0995, 0.9483], ["Si", 0.3707, 0.56, 0.5417], ["Si", 0.3353, 0.0048, 0.8519], ["Si", 0.9195, 0.1172, 0.9057], ["O", 0.9234, 0.324, 0.8333], ["Si", 0.2848, 0.7857, 0.6711], ["O", 0.047, 0.1936, 0.6555], ["O", 0.1216, 0.6935, 0.5366], ["O", 0.4272, 0.4308, 0.5401], ["O", 0.2924, 0.6529, 0.7547], ["O", 0.2652, 0.7392, 0.6271], ["O", 0.8721, 0.5348, 0.8961], ["Si", 0.7321, 0.2474, 0.7178], ["O", 0.1655, 0.1321, 0.4382], ["O", 0.6539, 0.399, 0.5332], ["O", 0.0362, 0.2298, 0.5098], ["O", 0.9489, 0.0243, 0.691], ["O", 0.5326, 0.4507, 0.472], ["O", 0.186, 0.3537, 0.4653], ["O", 0.4744, 0.5784, 0.8363], ["O", 0.9217, 0.4538, 0.9678], ["Si", 0.842, 0.0412, 0.5628], ["O", 0.393, 0.8989, 0.4436], ["O", 0.9027, 0.7586, 0.8849], ["O", 0.9439, 0.0452, 0.5992], ["O", 0.2935, 0.9278, 0.6698], ["O", 0.1466, 0.1225, 0.9856], ["O", 0.2521, 0.0829, 0.7258], ["O", 0.2528, 0.3279, 0.6104], ["O", 0.884, 0.4797, 0.772], ["O", 0.2855, 0.5256, 0.8794], ["O", 0.4648, 0.0327, 0.7085], ["Si", 0.2767, 0.2659, 0.8303], ["Si", 0.4223, 0.6516, 0.7325], ["O", 0.884, 0.3927, 0.5337], ["Si", 0.4685, 0.9465, 0.4852], ["O", 0.0151, 0.3528, 0.906], ["O", 0.5471, 0.5924, 0.9726], ["O", 0.7888, 0.5401, 0.4881], ["O", 0.8601, 0.2476, 0.6963], ["O", 0.6877, 0.442, 0.9491], ["Si", 0.8694, 0.6362, 0.8624], ["Hf", 0.9259, 0.8796, 0.6568], ["O", 0.4606, 0.9841, 0.8328], ["O", 0.7501, 0.3052, 0.4732], ["O", 0.8859, 0.7523, 0.4913], ["O", 0.2364, 0.9221, 0.834], ["Si", 0.1213, 0.9253, 0.8053], ["O", 0.2961, 0.5859, 0.5019], ["O", 0.6923, 0.7039, 0.5341], ["Si", 0.5925, 0.9406, 0.8459], ["Si", 0.6602, 0.9217, 0.6119], ["Si", 0.9722, 0.477, 0.9226], ["O", 0.6806, 0.7151, 0.4557], ["O", 0.6664, 0.2967, 0.843], ["O", 0.1578, 0.3978, 0.5417]]}, "structure_after_r2scan": {"lattice_angstrom": [[11.361, 0.0, 0.0], [0.0, 11.361, 0.0], [0.0, 0.0, 33.846]], "sites_fractional": [["Ge", 0.0389, 0.0203, 0.4227], ["Ge", 0.2335, 0.2575, 0.417], ["Ge", 0.007, 0.5042, 0.4202], ["Ge", 0.2664, 0.7769, 0.4199], ["Ge", 0.4872, 0.9918, 0.4097], ["Ge", 0.7923, 0.2953, 0.4193], ["Ge", 0.478, 0.454, 0.4185], ["Ge", 0.7436, 0.7811, 0.4149], ["Ge", 0.1215, 0.3836, 0.3742], ["Ge", 0.3681, 0.1381, 0.377], ["Ge", 0.1319, 0.8839, 0.3763], ["Ge", 0.3796, 0.6229, 0.3842], ["Ge", 0.6386, 0.3821, 0.3769], ["Ge", 0.8821, 0.1257, 0.3846], ["Ge", 0.6189, 0.8781, 0.3693], ["Ge", 0.8818, 0.643, 0.3817], ["Ge", 0.9964, 0.2492, 0.3363], ["Ge", 0.2558, 0.0038, 0.3342], ["Ge", 0.0054, 0.7544, 0.336], ["Ge", 0.2548, 0.5053, 0.3363], ["Ge", 0.5071, 0.2526, 0.3361], ["Ge", 0.7574, 0.0094, 0.3361], ["Ge", 0.4928, 0.7418, 0.3349], ["Ge", 0.759, 0.5122, 0.3366], ["Ge", 0.125, 0.125, 0.2937], ["Ge", 0.375, 0.375, 0.2937], ["Ge", 0.125, 0.625, 0.2937], ["Ge", 0.375, 0.875, 0.2937], ["Ge", 0.625, 0.125, 0.2937], ["Ge", 0.875, 0.375, 0.2937], ["Ge", 0.625, 0.625, 0.2937], ["Ge", 0.875, 0.875, 0.2937], ["Ge", 0.0, 0.0, 0.2517], ["Ge", 0.25, 0.25, 0.2517], ["Ge", 0.0, 0.5, 0.2517], ["Ge", 0.25, 0.75, 0.2517], ["Ge", 0.5, 0.0, 0.2517], ["Ge", 0.75, 0.25, 0.2517], ["Ge", 0.5, 0.5, 0.2517], ["Ge", 0.75, 0.75, 0.2517], ["Ge", 0.125, 0.375, 0.2098], ["Ge", 0.375, 0.125, 0.2098], ["Ge", 0.125, 0.875, 0.2098], ["Ge", 0.375, 0.625, 0.2098], ["Ge", 0.625, 0.375, 0.2098], ["Ge", 0.875, 0.125, 0.2098], ["Ge", 0.625, 0.875, 0.2098], ["Ge", 0.875, 0.625, 0.2098], ["Ge", 0.0, 0.25, 0.1678], ["Ge", 0.25, 0.0, 0.1678], ["Ge", 0.0, 0.75, 0.1678], ["Ge", 0.25, 0.5, 0.1678], ["Ge", 0.5, 0.25, 0.1678], ["Ge", 0.75, 0.0, 0.1678], ["Ge", 0.5, 0.75, 0.1678], ["Ge", 0.75, 0.5, 0.1678], ["Ge", 0.125, 0.125, 0.1259], ["Ge", 0.375, 0.375, 0.1259], ["Ge", 0.125, 0.625, 0.1259], ["Ge", 0.375, 0.875, 0.1259], ["Ge", 0.625, 0.125, 0.1259], ["Ge", 0.875, 0.375, 0.1259], ["Ge", 0.625, 0.625, 0.1259], ["Ge", 0.875, 0.875, 0.1259], ["Ge", 0.9938, 0.0062, 0.0869], ["Ge", 0.2447, 0.2526, 0.0803], ["Ge", 0.9938, 0.4945, 0.0812], ["Ge", 0.2496, 0.753, 0.0865], ["Ge", 0.5028, 0.9954, 0.0804], ["Ge", 0.7541, 0.2449, 0.0842], ["Ge", 0.5007, 0.5032, 0.0835], ["Ge", 0.7435, 0.7473, 0.0833], ["Ge", 0.1057, 0.3681, 0.0335], ["Ge", 0.3736, 0.1226, 0.0392], ["Ge", 0.1181, 0.879, 0.05], ["Ge", 0.3594, 0.6232, 0.0434], ["Ge", 0.6403, 0.3808, 0.0447], ["Ge", 0.8657, 0.1087, 0.0403], ["Ge", 0.6205, 0.8546, 0.0357], ["Ge", 0.8571, 0.6162, 0.0408], ["Ge", 0.0061, 0.1946, 0.993], ["Ge", 0.2216, 0.0034, 0.0039], ["Ge", 0.9905, 0.7548, 0.0124], ["Ge", 0.1987, 0.5443, 0.0029], ["Ge", 0.5081, 0.2633, 0.0071], ["Ge", 0.7814, 0.9486, 0.9971], ["Ge", 0.4877, 0.7135, 0.9945], ["Ge", 0.7667, 0.4723, 0.9891], ["O", 0.1405, 0.3105, 0.8437], ["O", 0.3741, 0.3482, 0.406], ["O", 0.0337, 0.6181, 0.7526], ["Hf", 0.7621, 0.3548, 0.8008], ["O", 0.5797, 0.1465, 0.9051], ["O", 0.664, 0.5684, 0.7011], ["O", 0.4606, 0.6365, 0.5521], ["Si", 0.5345, 0.4599, 0.9456], ["Si", 0.0255, 0.1327, 0.6049], ["O", 0.4641, 0.2159, 0.5066], ["O", 0.0944, 0.0398, 0.7834], ["Si", 0.1609, 0.635, 0.4916], ["Si", 0.2045, 0.8488, 0.9197], ["O", 0.5741, 0.9803, 0.6401], ["Si", 0.1543, 0.1329, 0.7531], ["O", 0.631, 0.3392, 0.7073], ["O", 0.0077, 0.9373, 0.4671], ["O", 0.4795, 0.0108, 0.9538], ["O", 0.153, 0.7331, 0.6971], ["O", 0.4977, 0.809, 0.504], ["O", 0.0733, 0.4902, 0.6031], ["O", 0.9485, 0.6057, 0.8242], ["Si", 0.368, 0.1351, 0.5298], ["Si", 0.4541, 0.9003, 0.9252], ["Hf", 0.7192, 0.7225, 0.7184], ["O", 0.6487, 0.1089, 0.7017], ["O", 0.6265, 0.4716, 0.7732], ["Si", 0.3203, 0.0288, 0.6861], ["Si", 0.5045, 0.353, 0.509], ["Hf", 0.1142, 0.6595, 0.5927], ["O", 0.6995, 0.012, 0.5744], ["O", 0.6132, 0.8043, 0.8232], ["O", 0.7266, 0.5795, 0.8406], ["O", 0.5615, 0.8276, 0.5802], ["O", 0.9933, 0.8826, 0.8288], ["Si", 0.1593, 0.2795, 0.5033], ["O", 0.9133, 0.3855, 0.4329], ["O", 0.0472, 0.1843, 0.7265], ["O", 0.1352, 0.8145, 0.7696], ["O", 0.235, 0.1708, 0.5198], ["O", 0.8383, 0.1426, 0.532], ["O", 0.218, 0.9052, 0.9625], ["O", 0.1037, 0.6657, 0.9896], ["O", 0.7147, 0.9962, 0.952], ["O", 0.4859, 0.4539, 0.9009], ["Si", 0.6722, 0.1614, 0.8679], ["O", 0.6455, 0.8766, 0.7065], ["O", 0.3815, 0.0009, 0.5142], ["Si", 0.9588, 0.1453, 0.6905], ["O", 0.7574, 0.849, 0.6237], ["Si", 0.2128, 0.5758, 0.9163], ["O", 0.8838, 0.9675, 0.8951], ["O", 0.3189, 0.1329, 0.653], ["O", 0.9976, 0.242, 0.5759], ["Si", 0.0119, 0.2812, 0.861], ["Si", 0.3985, 0.4661, 0.8623], ["O", 0.3793, 0.1409, 0.5775], ["Si", 0.1492, 0.6959, 0.7436], ["O", 0.7944, 0.176, 0.8921], ["O", 0.2339, 0.2224, 0.7806], ["Si", 0.1772, 0.4147, 0.5829], ["O", 0.5165, 0.6896, 0.7547], ["O", 0.6656, 0.0333, 0.8448], ["O", 0.0147, 0.1427, 0.8744], ["O", 0.5468, 0.0048, 0.4586], ["Si", 0.5823, 0.9907, 0.6885], ["O", 0.4525, 0.4984, 0.7208], ["O", 0.0727, 0.5561, 0.9188], ["O", 0.4318, 0.7879, 0.9521], ["O", 0.383, 0.7099, 0.6897], ["O", 0.2905, 0.1298, 0.8508], ["O", 0.1916, 0.7496, 0.464], ["Si", 0.9132, 0.591, 0.7771], ["O", 0.2411, 0.7154, 0.9129], ["O", 0.3661, 0.3455, 0.8377], ["O", 0.6174, 0.1752, 0.9837], ["O", 0.9385, 0.1343, 0.9502], ["Si", 0.2749, 0.1677, 0.6094], ["O", 0.5538, 0.8838, 0.8928], ["O", 0.0804, 0.8671, 0.8996], ["Si", 0.8865, 0.8741, 0.4813], ["O", 0.7962, 0.902, 0.4445], ["O", 0.3247, 0.9271, 0.8978], ["Si", 0.5941, 0.4667, 0.7251], ["Si", 0.7495, 0.3881, 0.5022], ["O", 0.2699, 0.5294, 0.5783], ["O", 0.0056, 0.7712, 0.6155], ["O", 0.7423, 0.2282, 0.7633], ["Si", 0.7464, 0.6587, 0.4891], ["Si", 0.9567, 0.8639, 0.8746], ["Si", 0.9318, 0.249, 0.5337], ["O", 0.8546, 0.9178, 0.5255], ["O", 0.0755, 0.5495, 0.4652], ["O", 0.8992, 0.8523, 0.9821], ["O", 0.4584, 0.3611, 0.9698], ["Hf", 0.5931, 0.6335, 0.8068], ["O", 0.7991, 0.6816, 0.7689], ["O", 0.2699, 0.524, 0.9567], ["O", 0.1592, 0.088, 0.5982], ["Si", 0.5503, 0.7419, 0.5426], ["O", 0.8651, 0.7434, 0.6906], ["Si", 0.6031, 0.0855, 0.9474], ["Si", 0.3599, 0.5428, 0.5412], ["Si", 0.3215, 0.9928, 0.8501], ["Si", 0.9098, 0.1041, 0.9043], ["O", 0.9063, 0.3151, 0.8325], ["Si", 0.2659, 0.7664, 0.6689], ["O", 0.0183, 0.1837, 0.6487], ["O", 0.1086, 0.6764, 0.5337], ["O", 0.4114, 0.4117, 0.5387], ["O", 0.2773, 0.6335, 0.7526], ["O", 0.246, 0.7165, 0.6253], ["O", 0.8606, 0.53, 0.8963], ["Si", 0.715, 0.2255, 0.7166], ["O", 0.1495, 0.1221, 0.4341], ["O", 0.6329, 0.3694, 0.5288], ["O", 0.0247, 0.2345, 0.498], ["O", 0.9375, 0.0046, 0.685], ["O", 0.5074, 0.4318, 0.4691], ["O", 0.2205, 0.3284, 0.464], ["O", 0.46, 0.5625, 0.834], ["O", 0.9098, 0.4453, 0.9671], ["Si", 0.8303, 0.0224, 0.5567], ["O", 0.3785, 0.8866, 0.4401], ["O", 0.874, 0.7491, 0.878], ["O", 0.9295, 0.0272, 0.5934], ["O", 0.2718, 0.9088, 0.6665], ["O", 0.1466, 0.1296, 0.9874], ["O", 0.2414, 0.0656, 0.7234], ["O", 0.2361, 0.3064, 0.6069], ["O", 0.8673, 0.4614, 0.7688], ["O", 0.273, 0.5141, 0.879], ["O", 0.4488, 0.0047, 0.7038], ["Si", 0.2598, 0.2538, 0.8271], ["Si", 0.4059, 0.6326, 0.7298], ["O", 0.8627, 0.3708, 0.5302], ["Si", 0.452, 0.9245, 0.4827], ["O", 0.0016, 0.3453, 0.9042], ["O", 0.5359, 0.5866, 0.969], ["O", 0.7644, 0.5198, 0.4853], ["O", 0.8405, 0.2237, 0.6938], ["O", 0.6774, 0.4339, 0.9478], ["Si", 0.8517, 0.6188, 0.8592], ["Hf", 0.9066, 0.8588, 0.6519], ["O", 0.4482, 0.9688, 0.8322], ["O", 0.7346, 0.2883, 0.4678], ["O", 0.8726, 0.7295, 0.4855], ["O", 0.222, 0.9119, 0.8316], ["Si", 0.108, 0.9115, 0.8024], ["O", 0.2905, 0.577, 0.501], ["O", 0.6782, 0.6919, 0.5295], ["Si", 0.578, 0.9208, 0.8462], ["Si", 0.6459, 0.9157, 0.6054], ["Si", 0.9604, 0.4688, 0.922], ["O", 0.667, 0.6959, 0.4507], ["O", 0.6529, 0.2738, 0.8409], ["O", 0.1541, 0.3817, 0.5368]]}, "definitions": "The barrier for holes is the channel's valence edge less the insulator's, and that for electrons is the insulator's conduction edge less the channel's. By our own rule, the glass's valence edge passes over one filled level for every 20 anions, which in oxides usually puts it 0.2 to 0.7 eV under the highest, and with nitrogen can put it further. Its conduction edge passes over up to as many empty levels that are spread over fewer than ten atoms.", "run_times": ["r²SCAN and HSE06 on the channel's crystal in our DFT code (8 atoms): 44 s on 16 vCPUs (Intel Xeon).", "melt, quench and vibrations of the glass with PET-MAD, 6 runs (114 atoms): 2,569 to 2,647 s each on 4 vCPUs (AMD EPYC).", "r²SCAN relaxation of the glass in our DFT code, 6 runs (114 atoms): 123 to 323 s each on 16 vCPUs (AMD EPYC, Intel Xeon).", "levels of the glass in our DFT code, once with HSE06 and twice with dielectric-dependent PBE0, 6 runs (114 atoms): 223 to 369 s each on 16 vCPUs (AMD EPYC, Intel Xeon).", "melt and quench of the insulator on the channel with PET-MAD, 10 runs (245 atoms): 665 to 1,480 s each on 16 vCPUs (AMD EPYC, Intel Xeon).", "r²SCAN relaxation of the stack in our DFT code, 10 runs (245 atoms): 317 to 953 s each on 16 vCPUs (AMD EPYC, Intel Xeon)."]}